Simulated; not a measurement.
{"formula": "La2SiO5", "space_group": "C2/c", "property": "Seebeck coefficient against doping and temperature", "of": {"carriers": "electrons"}, "method": {"name": "Boltzmann equation at a constant relaxation time, on r²SCAN's bands with spin–orbit coupling", "program": "The DFT code and BoltzTraP2 26.3.1", "known_error": "In our only tests with gaps over 1 eV in r²SCAN, on three oxides and TiCoSb, whose gaps reach 2.2 eV, it fell short of all 14 measured coefficients, typically by a third. Our checks add no k-points between the lines that a note describes, so a value can occasionally be off by several times what they show, above all where many bands cross near an edge, as in a supercell."}, "notes": ["Each mass is that of one parabolic band with as many electrons and the same conductivity or Seebeck coefficient.", "The values without an axis are for grains of all orientations side by side. In so low a symmetry the axes are the conductivity's principal ones, which are found anew at each doping and temperature.", "While one sign of carrier conducts, the coefficient depends on how the relaxation time changes with energy, and not on its length. The second set of values has scattering in proportion to the density of states, which in doped crystals missed measurements by more, nearly always falling short, and sometimes had the wrong sign.", "The highest power factor is sought among the dopings of 10¹⁷ to 10²¹ per cm³ that give the coefficient the carriers' own sign, and leave the Fermi level within 0.5 eV of the gap.", "Doping only moves the Fermi level in the static crystal's bands, which is crude at 10²¹ per cm³. Phonon drag and polarons are left out, and whether the crystal can be so doped or so heated isn't calculated.", "The remaining notes are on the crystal's structure and ground state.", "The gap in r²SCAN is typically 20 to 30% too narrow, by our tests."], "caution": "The crystal's structure or ground state is in some doubt; see the notes after the results.", "values": {"net_doping_per_cm3": [1e+18, 1e+19, 1e+20, 1e+21], "seebeck_coefficient_microvolt_per_K": {"300 K": [-497, -302, -137, -66], "600 K": [-649, -451, -263, -113], "900 K": [-733, -535, -339, -159]}, "seebeck_coefficient_with_scattering_by_density_of_states_microvolt_per_K": {"300 K": [-430, -235, -60, 72], "600 K": [-557, -359, -166, 7], "900 K": [-641, -443, -246, -56]}, "seebeck_coefficient_by_axis_microvolt_per_K": {"best conducting": {"300 K": [-499, -304, -137, -107], "600 K": [-641, -444, -254, -141], "900 K": [-754, -556, -360, -172]}, "second": {"300 K": [-484, -289, -161, -43], "600 K": [-683, -486, -298, -102], "900 K": [-730, -532, -336, -159]}, "third": {"300 K": [-507, -314, -113, -3], "600 K": [-610, -412, -221, -63], "900 K": [-696, -498, -302, -124]}}, "conductivity_over_relaxation_time_1e18_per_ohm_m_s": {"300 K": [0.022, 0.21, 1.7, 6.4], "600 K": [0.0086, 0.085, 0.77, 4.4], "900 K": [0.0041, 0.041, 0.39, 2.9]}, "conductivity_over_relaxation_time_by_axis_1e18_per_ohm_m_s": {"best conducting": {"300 K": [0.027, 0.26, 2.1, 8.8], "600 K": [0.01, 0.1, 0.92, 6.1], "900 K": [0.005, 0.05, 0.49, 3.9]}, "second": {"300 K": [0.02, 0.19, 1.5, 7.4], "600 K": [0.0092, 0.091, 0.85, 4.9], "900 K": [0.0048, 0.047, 0.45, 3.3]}, "third": {"300 K": [0.019, 0.19, 1.4, 3.0], "600 K": [0.0063, 0.062, 0.53, 2.2], "900 K": [0.0025, 0.025, 0.23, 1.5]}}, "fermi_level_above_the_conduction_band_bottom_eV": {"300 K": [-0.09, -0.02, 0.05, 0.15], "600 K": [-0.27, -0.15, -0.03, 0.11], "900 K": [-0.5, -0.32, -0.14, 0.05]}, "conductivity_mass_in_electron_masses": {"300 K": [1.3, 1.3, 1.7, 4.4], "600 K": [3.3, 3.3, 3.7, 6.4], "900 K": [6.9, 6.9, 7.2, 9.8]}, "seebeck_mass_in_electron_masses": {"300 K": [1.0, 1.0, 1.2, 2.3], "600 K": [1.7, 1.7, 1.7, 2.1], "900 K": [2.1, 2.1, 2.1, 2.2]}, "highest_power_factor_over_relaxation_time_1e10_W_per_m_K2_s": {"300 K": 3.2, "600 K": 6.6, "900 K": 7.5}, "doping_at_that_power_factor_per_cm3": {"300 K": 9e+19, "600 K": 4e+20, "900 K": 7e+20}, "seebeck_coefficient_at_that_power_factor_microvolt_per_K": {"300 K": -146, "600 K": -169, "900 K": -187}, "gap_of_these_bands_eV": 5.13}, "structure": {"cell": {"a": 14.846, "b": 7.052, "c": 11.072, "beta": 121.6}, "sites": [["La", "8f", 0.0369, 0.2495, 0.4628], ["La", "8f", 0.1461, 0.1235, 0.8313], ["Si", "8f", 0.1787, 0.4153, 0.3126], ["O", "8f", 0.0167, 0.0891, 0.8947], ["O", "8f", 0.0964, 0.5143, 0.1589], ["O", "8f", 0.118, 0.2203, 0.3124], ["O", "8f", 0.1913, 0.4448, 0.9386], ["O", "8f", 0.2067, 0.13, 0.6649]], "relaxed_in": "r²SCAN", "starting_structure": "a calculated one from the Alexandria database"}, "ground_state": {"method": "r²SCAN", "program": "dft", "energy_above_hull_meV_per_atom": 23, "magnetic_order": "none"}, "notes_on_the_results": {"notes": ["The bands have a gap of 5.13 eV, against a gap of 5.13 eV without spin–orbit coupling. r²SCAN puts empty f bands too low and filled ones too high, so these results would be unreliable if the narrow f bands of La lay near a band edge, which this calculation doesn't tell.", "Within 0.3 eV of their bottom, the conduction bands have minima at Γ (one valley), at Γ (one valley, 0.14 eV higher) and at a point near k = (0.35, 0.25, −0.4) (2 valleys, 0.29 eV higher). Here k is in the reciprocal axes of the conventional cell. Valleys with a barrier of under 15 meV between them count as one. Where two bands cross, the interpolation can make the crossing look like a valley.", "The sums count the calculated bands' states within 1.2 eV of the band edges, with BoltzTraP2's limit on the Fermi function's argument (fd._FD_XMAX) set to 60. For the second set, our script finds the mean squared velocity at each energy in bins of 0.005 meV, on up to eight randomly shifted k-meshes. Some of the higher conduction bands in that range were left out, which can make the values at 900 K slightly off.", "BoltzTraP2 interpolated the bands from 689 k-points that symmetry leaves distinct, and misses further points near the edges by about 1 meV. The crystal's lattice planes lie up to 9.4 Å apart, so each k-point near a band edge was put on a line of 16 across the zone, at right angles to those planes. As a check, the sums were repeated with lines of half as many, and with a Fourier series that is smoother from one line to the next, each time with other random shifts. That changes the given tables of Seebeck coefficients and conductivities by 1% or less, with a coefficient's size taken as at least 86 μV/K and at most 500.", "The remaining notes are on the crystal's structure and ground state.", "The crystal lies 23 meV per atom above another structure of this formula, one from the Materials Project in space group P2_1/c."]}, "run_times": {"this_property": ["r²SCAN+SOC single point with band energies, 7 runs (32 atoms, 24 k-points): from 61 s (bands at 31 k-points) to 7.6 min (bands at 127 k-points) on 16 vCPUs, summing to 26 min.", "BoltzTraP2, band interpolation and Boltzmann transport, 3 runs (32 atoms, 55 bands): from 45 s (349 irreducible k-points) to 61 s (689 irreducible k-points) on 4 vCPUs (AMD EPYC), summing to 2.7 min.", "BoltzTraP2, band interpolation and search for valleys (32 atoms, 55 bands, 57 irreducible k-points): 2 s on 4 vCPUs (AMD EPYC).", "Together these used 7.0 vCPU-hours."]}}